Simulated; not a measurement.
{"formula": "CuP2Se", "space_group": "Pbca", "property": "point defect", "of": {"defect": "N on Se's site"}, "method": {"name": "r²SCAN+rVV10 supercell at one k-point, searched from several starting structures in PBEsol, corrected for its size, and set against HSE06's band edges", "program": "VASP 6.6.1, with our DFT code for the band edges and the permittivity, and pydefect 0.10.1 for the correction", "known_error": "Twenty-four acceptors' levels were 0.26 eV from measured ones on average, and mostly too deep; formation energies were 0.5 eV off for Schottky and Frenkel pairs, nearly all in halides, and a like calculation of neutral oxygen vacancies was 0.8 eV off."}, "notes": ["Charges from +1 to −1 were calculated, in a supercell of 128 atoms whose images lie 12.9 Å apart. There, at one mean-value k-point, away from Γ, VASP relaxed nine defect structures with PBEsol, and then, with r²SCAN+rVV10, the best at each charge that the defect held. A relaxation stops, often at its first step in the second functional, once it is predicted to gain under 4 meV more in the first or 8 meV in the second, and that gain is counted. One that runs out of steps may have up to 50 meV left. The size correction (after Kumagai and Oba) uses a static permittivity of 10.3 to 14.8 by axis.", "N₂ is taken as no richer than at 1000 K and 1 bar, and all else is at 0 K.", "Only the nearest neighbours are listed, so longer bonds may be left out.", "The remaining notes are on the crystal's structure and ground state.", "r²SCAN+rVV10 puts Cu's and Ag's filled d levels too high, so such a compound's gap is typically 0.6 to 1.1 eV too narrow, and can close."], "caution": "Some of these results are doubtful; see the notes after them.", "structure": {"cell": {"a": 5.596, "b": 6.492, "c": 16.638}, "sites": [["Cu", "8c", 0.1613, 0.0742, 0.1205], ["P", "8c", 0.1975, 0.7161, 0.4072], ["P", "8c", 0.1959, 0.52, 0.996], ["Se", "8c", 0.0095, 0.7447, 0.6807]], "relaxed_in": "r²SCAN+rVV10", "starting_structure": "a calculated one from the Materials Cloud three-dimensional crystals database, as copied in the data set Massive Atomic Diversity"}, "values": {"host_band_gap_eV": 1.46, "stable_charges": [0, -1], "transition_levels": [{"charges": "0/-1", "above_valence_band_eV": 0.74, "below_conduction_band_eV": 0.72}], "formation_energy_with_fermi_level_at_valence_band_top_eV": {"0": 2.83, "-1": 3.57}, "formation_energy_with_fermi_level_in_mid_gap_eV": 2.83, "growth_for_these_energies": {"favours_the_defect": "most", "chemical_potentials_from_elements_at_0_K_eV": {"N": -1.03, "Se": -0.18}, "in_equilibrium_with": ["N₂ gas at 1000 K and 1 bar", "solid CuP₂ from the Materials Project"]}, "unpaired_electrons": {"0": 1, "-1": 0}, "capture_of_a_carrier": {"charge_before": -1, "captures": "hole", "zero_phonon_line_eV": 0.74, "relaxation_energy_eV": 0.1, "mean_phonon_energy_meV": 29, "huang_rhys_factor": 3.5, "classical_barrier_to_nonradiative_capture_eV": 1.04, "emission_peak_if_radiative_eV": 0.64, "emission_width_at_300_K_eV": 0.18}}, "ground_state": {"method": "r²SCAN+rVV10", "program": "our DFT code", "energy_above_hull_meV_per_atom": 0, "magnetic_order": "none"}, "notes_on_the_results": {"notes": ["Aligned by the mean electrostatic potential, HSE06's valence-band top lies 0.44 eV below r²SCAN+rVV10's, and its conduction-band bottom 0.15 eV above r²SCAN+rVV10's, whose gap is 0.87 eV with the supercell's settings. Unless it is said below, a deep level stays put while those edges move, so its depth changes by that edge's shift.", "At a charge of −1, it has 1 P at 1.60 Å and 2 Cu at 1.98 to 2.02 Å, where Se had 1 P at 2.29 Å and 2 Cu at 2.40 to 2.45 Å, and lies 0.5 Å off the site. At a charge of 0, with one unpaired electron and 43% of the atoms' spin on one N and one Cu, it has 1 P at 1.61 Å and 2 Cu at 1.97 Å, where Se had 1 P at 2.29 Å and 2 Cu at 2.40 to 2.45 Å, and lies 0.7 Å off the site.", "At a charge of −1 the defect can capture a hole from the valence-band top, which frees 0.74 eV. The atoms then move, by 1.6 amu^½ Å in mass-weighted distance, and give 0.10 eV to phonons, so the emission peaks at 0.64 eV. By the forces that set off that motion, the phonons' mean energy is 29 meV, and so the Huang–Rhys factor is 3.5. That makes the band 0.12 eV wide at half its height in the cold, and 0.18 eV at 300 K. The two states' parabolas cross 1.0 eV up, which is the classical barrier to capture without light. Any error in HSE06's gap passes into these energies. Stiff modes rule the phonons' mean energy, so the Huang–Rhys factor is a lower bound. In our tests in GaN, this method's emission peaks were 0.15 to 0.9 eV too low.", "At a charge of +1 at least one starting structure didn't settle, or rearranged the whole cell, and is left out.", "These numbers aren't settled, and are only for information. With the Fermi level at the valence-band top, the formation energy came out at 3.45 eV at a charge of +1."]}, "run_times": {"this_property": ["Our DFT code, r²SCAN single point (32 atoms, 18 k-points): 38 s on 4 vCPUs (Intel Xeon).", "Our DFT code, r²SCAN single point (32 atoms, 72 k-points): 14 s on 16 vCPUs (AMD EPYC).", "Our DFT code, r²SCAN single point with band energies, 3 runs (32 atoms, 40 k-points): from 19 s (bands at 23 k-points) to 37 s (bands at 79 k-points) on 16 vCPUs (AMD EPYC), summing to 80 s.", "Our DFT code, HSE06 single point with band energies (32 atoms, 30 k-points, bands at 4 k-points): 69 min on 32 vCPUs (AMD EPYC).", "Our DFT code, r²SCAN single point with band energies (32 atoms, 36 k-points, bands at 4 k-points): 17 s on 16 vCPUs (AMD EPYC).", "Our DFT code, r²SCAN DFPT Γ-point phonons, permittivity and Born charges with their ground state (32 atoms, 40 k-points, further k-points of its own for the field's response): 4.0 min on 16 vCPUs (AMD EPYC).", "pydefect, finite-size charge corrections, 9 runs: 2 to 3 s each on 4 vCPUs, summing to 21 s.", "Its runs, timed or not, include those on the perfect crystal, and any on an element, but not those behind its hull of competing phases."]}}